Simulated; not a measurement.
{"formula": "NaCaVO4", "space_group": "Cmcm", "property": "relaxed structure and formation energy", "method": {"name": "r²SCAN", "program": "dft", "known_error": "On oxides and halides in our tests, it missed measured formation enthalpies by 0.07 eV per atom and volumes by 1% on average. Its competing phases and elements may have used one too. Put on one zero, their energies agreed within 0.13 meV per atom in nine of ten, but about one magnetic run in fifty ended in another state."}, "notes": ["A learned potential took the relaxation's first steps, and DFT finished it. No distortion of lower symmetry was looked for, except any that an order of spins or orbitals brings, so the crystal may be unstable against one.", "The hull is built from a list of measured and predicted phases of these elements, in the same method. Most of those were relaxed by a learned potential and then loosely by DFT, which in a few left the potential's cell as it was.", "In our tests the cohesive energies of 22 transition metals missed by 0.4 eV per atom on average, and a compound carries its elements' errors in proportion.", "A label such as O1 counts that element's sites, in the structure's order.", "The formation energy is relative to bcc Na, fcc Ca, bcc V and O₂ molecules.", "The relaxed crystal is itself among the listed phases, one from the Materials Project.", "In a chromate or an alkali metal's vanadate, the gap in r²SCAN can be too wide, as four were by 15 to 23% in our tests."], "structure": {"cell": {"a": 5.876, "b": 9.262, "c": 7.119}, "sites": [["Na", "4c", 0, 0.3204, 0.25], ["Ca", "4a", 0, 0, 0], ["V", "4c", 0, 0.6472, 0.25], ["O", "8f", 0, 0.2469, 0.5576], ["O", "8g", 0.2396, 0.5367, 0.25]], "relaxed_in": "r²SCAN", "before_relaxation": {"source": "a calculated one from the Materials Project", "space_group": "Cmcm", "cell": {"a": 5.978, "b": 9.419, "c": 7.205}, "sites": [["Na", "4c", 0, 0.3214, 0.25], ["Ca", "4a", 0, 0, 0], ["V", "4c", 0, 0.648, 0.25], ["O", "8f", 0, 0.2452, 0.5566], ["O", "8g", 0.2404, 0.5373, 0.25]]}}, "values": {"formation_energy_eV_per_atom": -2.844, "energy_above_hull_meV_per_atom": 13, "cohesive_energy_eV_per_atom": 5.59, "band_gap_eV": 4.09, "gap_is_direct": false, "least_direct_gap_eV": 4.1, "density_g_per_cm3": 3.05, "volume_Å3_per_atom": 13.84, "magnetic_order": "none", "dimensions_of_bonding": 3, "is_polar": false, "nearest_neighbours_Å": {"V–O": 1.68, "Na–O": 2.29, "Ca–O": 2.32}, "neighbours": {"Na": "6 O (2 at 2.29, 2 at 2.45 and 2 at 3.04 Å) and 1 V at 3.03 Å [4 more O at 3.30 Å]", "Ca": "6 O (2 at 2.32 and 4 at 2.37 Å) [CaO₆ octahedron, angles 80 to 100°]", "V": "4 O (2 at 1.68 and 2 at 1.74 Å) [VO₄ tetrahedron]", "O1": "1 V at 1.68 Å, 1 Na at 2.29 Å and 1 Ca at 2.32 Å", "O2": "1 V at 1.74 Å, 2 Ca at 2.37 Å and 2 Na at 2.45 and 3.04 Å"}, "shortest_distances_of_other_pairs_Å": {"Na–Ca": 3.46, "Ca–Ca": 3.56, "Ca–V": 3.7}, "lowest_mixture_of_other_formulas": [{"formula": "NaCa4V3O12", "space_group": "I-42d", "share_of_atoms": 0.714, "formation_energy_eV_per_atom": -2.998, "structure_is_by_analogy": true}, {"formula": "Na3VO4", "space_group": "Pmn2_1", "share_of_atoms": 0.286, "formation_energy_eV_per_atom": -2.343, "structure_is_from": "the Materials Project"}], "energy_above_that_mixture_meV_per_atom": -33}, "measured": ["Measured: volume 13.80 Å³/atom (diffraction)."], "notes_on_the_results": {"notes": ["Through its 6 O, Na shares faces with 2 Ca, an edge with 1 V, and corners with 4 Na (Na–O–Na 175°), 4 Ca and 4 V. Through its 6 O, Ca shares faces with 2 Na, edges with 2 Ca, and corners with 4 Na and 6 V. Through its 4 O, V shares an edge with 1 Na, and corners with 4 Na and 6 Ca.", "The crystal lies 13 meV per atom above another structure of this formula, one built by analogy with a form of NaCaAsO₄, in space group Pnma. That structure has a formation energy of −2.857 eV per atom and 14.3 Å³ per atom, and is listed with 28 atoms in its primitive cell. On its own mesh of k-points, that structure's gap is 4.3 eV in r²SCAN.", "No moments survive from a start with parallel spins.", "The band gap is indirect, from a point near k = (0, 0, 0.41) to Γ. The least direct gap lies at Γ. Here k is in the reciprocal axes of the conventional cell."]}, "run_times": {"relaxation_and_ground_state": ["r²SCAN single point, 2 runs (14 atoms): 11 s (48 k-points, spin-polarised) and 17 s (192 k-points) on 4 vCPUs.", "r²SCAN relaxation (14 atoms, 48 k-points, 6 steps): 9 s on 4 vCPUs (Intel Xeon 6975P-C).", "r²SCAN single point with band energies, 4 runs (14 atoms, 48 k-points): from 7 s (bands at 6 k-points) to 11 s (bands at 77 k-points) on 4 vCPUs, summing to 36 s.", "Together these used 4.9 vCPU-minutes."]}}